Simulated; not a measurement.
{"formula": "WB2", "space_group": "P6_3/mmc", "property": "relaxed structure and ground state", "method": {"name": "r²SCAN+D4", "program": "dft", "in_general": "The crystal is relaxed with density functional theory in a plane-wave PAW code, using r²SCAN+D4, with spin. That is r²SCAN, a meta-GGA functional, with the D4 correction for dispersion forces. DFT starts from a learned potential's guess (PET-MAD or PET-OMat) where that lies near the starting structure, and from the starting structure too where the guess goes far. A few collinear magnetic orders are tried wherever a moment survives, and the relaxation keeps the starting symmetry unless such an order lowers it. All this is at 0 K, for perfectly ordered crystals, without zero-point energy, spin–orbit coupling or a Hubbard U. D4 adds an attraction between pairs of atoms, whose strength goes by their elements, their numbers of neighbours and their estimated charges, and a term for triples. For many elements the pairs' strength can change abruptly with the number of neighbours, which put steps of up to 40 meV per atom in the energies of their measured crystals as we scaled the cells. Such steps turned up with Be, Na, Mg, K, Ca, Cr, Mn, Fe, Co, Ni, Rb, Sr, Tc, Ru, Pd, In, Sn, Cs, Ba, Eu, Re, Os, Tl and Pb, though seldom with some of them. Smaller ones, of up to about 7 meV per atom, also turned up with some of the other elements, most often Mo and W.", "caveats": ["This compound was long called W₂B₅, but is now known to be W₂B₄."]}, "values": {"volume_Å3_per_atom": 9.07, "density_g_per_cm3": 12.54, "formation_energy_eV_per_atom": -0.356, "band_gap_eV": 0.0, "magnetic_order": "none"}, "structure": {"cell": {"a": 3.002, "c": 13.935}, "sites": [["W", "4f", "1/3", "2/3", 0.6355], ["B", "2b", 0, 0, 0.25], ["B", "2c", "1/3", "2/3", 0.25], ["B", "4f", "1/3", "2/3", 0.0233]], "relaxed_in": "r²SCAN+D4", "starting_structure": "a calculated one from the Materials Project", "before_relaxation": {"space_group": "P6_3/mmc", "cell": {"a": 3.015, "c": 13.957}, "sites": [["W", "4f", "1/3", "2/3", 0.6356], ["B", "2b", 0, 0, 0.25], ["B", "2c", "1/3", "2/3", 0.25], ["B", "4f", "1/3", "2/3", 0.0233]]}}, "measured": ["Measured at an unlisted temperature: a = 2.983 Å and c = 13.879 Å (Arkiv foer Kemi 30, 115, 1969; COD 1510852). The relaxed volume is 1.7% larger. In the measured cell, the relaxed fractional coordinates put every atom within 0.03 Å of its measured place."], "notes_on_the_results": {"notes": ["Relaxed WB₂: space group P6_3/mmc, 12 atoms in the primitive cell, 9.07 Å³ per atom, 12.54 g/cm³", "Neighbours: W has 10 B (1 at 2.21, 3 at 2.33 and 6 at 2.36 Å) and 7 W (6 at 3.00 and 1 at 3.19 Å). B1 has 3 B at 1.73 Å and 6 W at 2.36 Å. B2 has 3 B at 1.73 Å and 6 W at 2.36 Å. B3 has 3 B at 1.85 Å and 4 W (1 at 2.21 and 3 at 2.33 Å).", "Formation energy: −0.356 eV per atom, from bcc W (space group Im-3m) and α-rhombohedral B (space group R-3m).", "Magnetism: no moments. No lower state came from starting with parallel spins.", "Band gap (r²SCAN+D4): none, so it is a metal. The density of states at the Fermi level, averaged over about 0.1 eV, is 0.24 per eV per atom."]}, "run_times": {"this_calculation": ["The learned potential PET-MAD, first guess at the structure, which DFT may not use (12 atoms): 14 s on 4 vCPUs (Intel Xeon).", "r²SCAN+D4 single point, 5 runs (12 atoms): from 4 s (432 k-points, light settings) to 7 s (1,024 k-points) on 4 vCPUs (AMD EPYC), summing to 26 s.", "r²SCAN+D4 relaxation, 2 runs (12 atoms): 8 s (432 k-points, 6 steps) and 8 s (1,024 k-points, 5 steps) on 16 vCPUs (AMD EPYC).", "r²SCAN+D4 single point with band energies (12 atoms, 507 k-points, bands at 174 k-points): 6 s on 16 vCPUs (AMD EPYC).", "Together these used 8.5 vCPU-minutes."]}}